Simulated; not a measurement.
{"formula": "CrNbTe4", "space_group": "P2/m", "property": "relaxed structure and formation energy", "method": {"name": "r²SCAN+rVV10", "program": "dft", "known_error": "On layered crystals in our tests, it missed measured formation enthalpies by 0.08 eV per atom and volumes by 1.9% on average. Its competing phases and elements may have used any of our builds. Put on one zero, their energies agreed within 0.13 meV per atom in nine of ten, but about one magnetic run in fifty ended in another state."}, "notes": ["A learned potential took the relaxation's first steps, and DFT finished it. No distortion of lower symmetry was looked for, except any that an order of spins or orbitals brings, so the crystal may be unstable against one.", "The values with spin–orbit coupling rest on a further run, with no atom moved and the spins started along c. All the others leave it out.", "The hull is built from a list of measured and predicted phases of these elements, in the same method. Most of those were relaxed by a learned potential and then loosely by DFT, which in a few left the potential's cell as it was.", "In our tests the cohesive energies of 22 transition metals missed by 0.4 eV per atom on average, and a compound carries its elements' errors in proportion.", "The states at the Fermi level are averaged over about 0.1 eV.", "A label such as Te1 counts that element's sites, in the structure's order.", "The formation energy is relative to antiferromagnetic bcc Cr, bcc Nb and trigonal Te.", "Our list of phases has no other structure of this formula, so none was compared.", "r²SCAN+rVV10 can give a metal moments that are too large, or that the real one lacks, and can choose the wrong order."], "structure": {"cell": {"a": 6.457, "b": 3.751, "c": 6.807, "beta": 90.21}, "sites": [["Cr", "1a", 0, 0, 0], ["Nb", "1e", 0.5, 0.5, 0], ["Te", "2m", 0.3233, 0, 0.7423], ["Te", "2n", 0.1596, 0.5, 0.2476]], "relaxed_in": "r²SCAN+rVV10", "before_relaxation": {"source": "a calculated one from the Alexandria database", "space_group": "P2/m", "cell": {"a": 6.351, "b": 3.714, "c": 7.282, "beta": 90.42}, "sites": [["Cr", "1a", 0, 0, 0], ["Nb", "1e", 0.5, 0.5, 0], ["Te", "2m", 0.3207, 0, 0.7532], ["Te", "2n", 0.1566, 0.5, 0.2378]]}}, "values": {"formation_energy_eV_per_atom": -0.425, "energy_above_hull_meV_per_atom": 50, "cohesive_energy_eV_per_atom": 3.85, "band_gap_eV": 0.0, "states_at_fermi_level_per_eV_per_atom": 0.23, "unenhanced_sommerfeld_coefficient_mJ_per_K2_per_mol_of_atoms": 0.54, "density_g_per_cm3": 6.6, "volume_Å3_per_atom": 27.48, "magnetic_order": "antiferromagnetic", "kind_of_order_is_decided_in_this_method": true, "net_moment_μB_per_formula_unit": 0.0, "formation_energy_with_spin_orbit_eV_per_atom": -0.423, "band_gap_with_spin_orbit_eV": 0.0, "states_at_fermi_level_with_spin_orbit_per_eV_per_atom": 0.29, "dimensions_of_bonding": 2, "is_polar": false, "nearest_neighbours_Å": {"Cr–Te": 2.72, "Nb–Te": 2.77}, "neighbours": {"Cr": "6 Te (4 at 2.72 and 2 at 2.73 Å) [CrTe₆ octahedron, angles 84 to 96°]", "Nb": "6 Te (2 at 2.77 and 4 at 2.81 Å) [NbTe₆ octahedron, angles 84 to 96°]", "Te1": "1 Cr at 2.73 Å and 2 Nb at 2.81 Å", "Te2": "2 Cr at 2.72 Å and 1 Nb at 2.77 Å"}, "shortest_distances_of_other_pairs_Å": {"Cr–Nb": 3.73, "Cr–Cr": 3.75, "Nb–Nb": 3.75}, "lowest_mixture_of_other_formulas": [{"formula": "Cr2Te3", "space_group": "P-31c", "share_of_atoms": 0.417, "formation_energy_eV_per_atom": -0.454, "structure_is_from": "the Materials Project"}, {"formula": "NbTe2", "space_group": "C2/m", "share_of_atoms": 0.375, "formation_energy_eV_per_atom": -0.547, "structure_is_from": "the Materials Project"}, {"formula": "NbTe4", "space_group": "P4/ncc", "share_of_atoms": 0.208, "formation_energy_eV_per_atom": -0.385, "structure_is_from": "the Materials Project"}], "energy_above_that_mixture_meV_per_atom": 50}, "notes_on_the_results": {"notes": ["Through its 6 Te, Cr shares edges with 2 Cr and 4 Nb. Through its 6 Te, Nb shares edges with 4 Cr and 2 Nb.", "The strongest bonds, judged by their lengths, form layers, and the shortest contact between those is Te–Te at 3.99 Å.", "It has no gap, as the valence and conduction bands overlap, by at least 0.25 eV.", "With spin–orbit coupling it has no gap, as the valence and conduction bands overlap by at least 0.21 eV. Without it there is none, as they overlap by at least 0.25 eV. The two overlaps come from different k-points, so a change in them needn't all be the coupling's."]}, "run_times": {"relaxation_and_ground_state": ["The learned potential PET-OMat, first guess at the structure, which DFT may not use (6 atoms): 9 s on 4 vCPUs (AMD EPYC).", "r²SCAN+rVV10 single point, 2 runs (6 atoms): 10 s (48 k-points, spin-polarised) and 11 s (252 k-points, light settings) on 4 vCPUs (AMD EPYC).", "r²SCAN+rVV10 single point, 17 runs (spin-polarised, light settings): from 7 s (6 atoms, 336 k-points) to 71 s (24 atoms, 84 k-points) on 16 vCPUs, summing to 4.6 min.", "r²SCAN+rVV10 relaxation, 4 runs (spin-polarised): from 21 s (6 atoms, 216 k-points, 8 steps) to 39 s (12 atoms, 108 k-points, 7 steps) on 16 vCPUs (AMD EPYC), summing to 2.1 min.", "r²SCAN+rVV10 single point with band energies, 3 runs (12 atoms, 256 k-points, spin-polarised): from 30 s (bands at 19 k-points) to 48 s (bands at 205 k-points) on 16 vCPUs (AMD EPYC), summing to 1.8 min.", "r²SCAN+rVV10 single point with density of states (12 atoms, 72 k-points, 576-point k-mesh for the density of states, spin-polarised): 28 s on 16 vCPUs (AMD EPYC).", "r²SCAN+rVV10+SOC single point with density of states (12 atoms, 72 k-points, 576-point k-mesh for the density of states): 1.8 min on 16 vCPUs (AMD EPYC).", "r²SCAN+rVV10+SOC single point with band energies (12 atoms, 72 k-points, bands at 13 k-points): 42 s on 16 vCPUs (AMD EPYC).", "Together these used 3.1 vCPU-hours."]}}